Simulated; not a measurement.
{"formula": "FeC6N2H4Br2", "space_group": "Pmc2_1", "property": "band gap and magnetic moments under pressure", "method": {"name": "r²SCAN+rVV10, from cells of slightly less and more volume with the shape and atoms relaxed, at 0 K", "program": "dft", "known_error": "In our tests of r²SCAN on nine mostly stiff crystals without moments, the gap's dE/d ln V was on average 1.0 eV from the measured one and its dE/dP 7 meV per GPa, though a soft crystal's error per GPa can be many times that, and those tests say nothing of a magnet's slopes."}, "notes": ["Its molecules, chains or layers are only weakly bound to one another, so the modulus, and any slope per GPa, is rough.", "The remaining notes are on the crystal's structure and ground state.", "Without a U, the gap in r²SCAN+rVV10 of a compound with moments on an open d shell can be several times too narrow.", "r²SCAN+rVV10 can choose the wrong magnetic order, or give one to a crystal that really has none."], "caution": "Some of these results are doubtful; see the notes after them.", "values": {"gap_slope_with_pressure_meV_per_GPa": -74.9, "gap_slope_with_log_volume_eV": 1.08, "least_direct_gap_slope_with_log_volume_eV": 0.67, "log_moment_slope_with_log_volume": 0.01, "hydrostatic_bulk_modulus_GPa": 14.4}, "structure": {"cell": {"a": 3.69, "b": 7.181, "c": 16.145}, "sites": [["Fe", "2a", 0, 0.1024, 0], ["C", "2a", 0, 0.1438, 0.3351], ["C", "2a", 0, 0.1616, 0.1857], ["C", "2a", 0, 0.2525, 0.2621], ["C", "2a", 0, 0.4476, 0.2646], ["C", "2a", 0, 0.4412, 0.1161], ["C", "2a", 0, 0.4592, 0.6898], ["N", "2a", 0, 0.0512, 0.3936], ["N", "2a", 0, 0.2538, 0.1139], ["H", "2a", 0, 0.0113, 0.1821], ["H", "2a", 0, 0.3088, 0.6872], ["H", "2a", 0, 0.488, 0.5569], ["H", "2a", 0, 0.521, 0.3232], ["Br", "2b", 0.5, 0.1222, 0.5585], ["Br", "2b", 0.5, 0.322, 0.9398]], "relaxed_in": "r²SCAN+rVV10", "starting_structure": "a measured one from the Crystallography Open Database"}, "ground_state": {"method": "r²SCAN+rVV10", "program": "dft", "energy_above_hull_meV_per_atom": 243, "band_gap_eV": 0.99, "magnetic_order": "antiferromagnetic"}, "notes_on_the_results": {"notes": ["With 2% less and more volume (steps of 0.02 in ln V), and the shape and atoms relaxed, in the same magnetic order, the pressure changes by +0.31 and −0.26 GPa, which is a bulk modulus of 14.4 GPa. Each 1% of volume changes a by 0.29%, b by 0.72% and c by −0.01%.", "The r²SCAN+rVV10 gap changes by −23 meV when squeezed and by +20 meV when stretched, so dE/d ln V is 1.08 eV and dE/dP is −74.9 meV per GPa.", "The least direct gap changes by −14 meV when squeezed and by +13 meV when stretched, so its dE/d ln V is 0.67 eV and its dE/dP is −46.9 meV per GPa.", "The integral of the spin density's size, which is 0.28 μB per atom, changes by −0.02% when squeezed and by +0.03% when stretched, so d ln m/d ln V is 0.01.", "Its elastic constants didn't settle whether the structure is mechanically stable, and these results are for it with its symmetry kept.", "A slope of under 1 eV in the volume is within the method's error, so even its sign is unsure."]}, "run_times": {"this_property": ["r²SCAN+rVV10 relaxation in a fixed cell, 6 runs (60 atoms, 48 k-points, spin-polarised): from 70 s (2 steps) to 2.6 min (6 steps) on 16 vCPUs (AMD EPYC), summing to 11 min.", "r²SCAN+rVV10 single point with band energies, 3 runs (60 atoms, 48 k-points, bands at 22 k-points, spin-polarised): 73 to 83 s each on 16 vCPUs (AMD EPYC), summing to 4.0 min.", "Together these used 4.0 vCPU-hours."]}}